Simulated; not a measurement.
{"formula": "Na3AsF6", "space_group": "P2_1/c", "property": "band gap", "method": {"name": "HSE06, without phonons or spin–orbit coupling, but for the values that name the coupling", "program": "dft"}, "notes": ["Coordinates of k are in the reciprocal axes of the conventional cell."], "values": {"band_gap_eV": 5.98, "gap_type": "indirect", "valence_top_at": "zone-boundary point k = (0.5, 0.5, 0)", "conduction_bottom_at": "zone-boundary point k = (0, 0.5, 0.5)", "least_direct_gap_eV": 6.01, "least_direct_gap_at": "zone-boundary point k = (0, 0.5, 0.5)", "band_gap_with_spin_orbit_eV": 5.95}, "structure": {"cell": {"a": 5.561, "b": 5.836, "c": 9.725, "beta": 123.74}, "sites": [["Na", "2a", 0, 0, 0], ["Na", "4e", 0.22, 0.063, 0.7406], ["As", "2d", 0.5, 0, 0.5], ["F", "4e", 0.1411, 0.1808, 0.4421], ["F", "4e", 0.2433, 0.7111, 0.4185], ["F", "4e", 0.3982, 0.07, 0.2652]], "relaxed_in": "r²SCAN", "starting_structure": "a calculated one from the Alexandria database"}, "ground_state": {"method": "r²SCAN", "program": "dft", "energy_above_hull_meV_per_atom": 69, "band_gap_eV": 4.99, "magnetic_order": "none"}, "notes_on_the_results": {"notes": ["The gap with spin–orbit coupling is HSE06's, less the 0.03 eV that the coupling takes from the gap in r²SCAN on this structure."], "on_the_method": {"known_error": "In our tests on ten ionic halides to which it gave 4 to 6 eV, HSE06 was 1.1 to 2.6 eV narrower than the measured band gap."}}, "run_times": {"this_property": ["HSE06 single point with band energies (20 atoms, 24 k-points, bands at 4 k-points): 23 s on 16 vCPUs (Intel Xeon).", "r²SCAN+SOC single point with band energies (20 atoms, 36 k-points, with a search for the band edges over many further k-points): 22 s on 16 vCPUs (Intel Xeon).", "Together these used 12 vCPU-minutes.", "Of these, the runs added for a study of the band edges with spin–orbit coupling (methods run: r²SCAN+SOC) used 5.9 vCPU-minutes.", "A calculation may also rest on runs that weren't added for it."]}}